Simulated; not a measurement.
{"fragment": "CH2CH2I", "formula": "C2H4I", "face": "Co(0001)", "about": "Part of a network of reactions for the thermal atomic layer deposition of Co on itself. The slab was cut from the crystal at rev-vdW-DF2's lattice (a = 2.478, c = 4.003 Å), and is 6.0 Å thick, with its lowest 50% of atoms held. It's a magnet in rev-vdW-DF2, with up to 1.7 μB on an atom, and the learned potentials that proposed its structures take no spin. In rev-vdW-DF2's tests of this slab with Cl, CO and an adatom, a finer k-mesh than the energies' moved an energy of adsorption by up to 0.02 eV (1.2%), a wider cell (where the site was the same) by 0.01 eV (0.7%), and more held layers by 0.02 eV (0.9%), where the percentages are of those energies' mean size. r²SCAN+rVV10 makes the clean slab a stronger magnet than rev-vdW-DF2 does (1.80 μB an atom against 1.67), and can stand apart on it: counted from CH₄ and H₂, it puts a C atom 0.67 eV higher, against at most 0.13 on the pure metals without spin.", "method": "Plane-wave PAW DFT. rev-vdW-DF2 made the structures and vibrations, from starts that learned potentials proposed, and r²SCAN+rVV10, optB88-vdW and RPBE are single points on those structures. optB88-vdW is close kin to rev-vdW-DF2, so their agreement shows little, and RPBE has no dispersion, so it binds large fragments too weakly. A star marks what is adsorbed. Each fragment is alone in its cell on a clean face, where a film that grows is crowded and rough. Energies are electronic, with no zero-point energy unless they say so. The slab is Co64, with its lowest 32 atoms held, in a cell of 0.85 nm² by 22.5 Å, with a dipole correction. Its k-mesh is 2×2 shifted for structures and 3×3 shifted for energies, which are extrapolated from a Gaussian smearing of 0.2 eV. Each energy had a search for lower electronic states. rev-vdW-DF2's also tested for a magnet, and the other methods have spin only where it found one. Free molecules and solids were relaxed in rev-vdW-DF2 too, in cells and meshes of their own, and each method has one cutoff for them and the slab. Atoms count as bonded within 1.22 times the sum of their covalent radii plus 0.1 Å, and hollows of different stacking aren't told apart. Wavenumbers are with the slab held still, so by the reduced mass the stretch of a bond to one of its atoms is too low, by up to about half where that atom is much the lighter.", "search": "The learned potential PET-MAD relaxed 112 starts, which were made by docking it at random sites. It then tried 64 changes to the lowest. Another learned potential relaxed 144 more starts. DFT relaxed 3 of the proposed structures.", "known_errors": ["Against 9 binding energies of H, O and small molecules on Ru, Rh and Ir, derived from measurements, the mean absolute error was 0.33 eV (29% of the mean size) in rev-vdW-DF2, 0.49 (43%) in r²SCAN+rVV10, 0.33 (29%) in optB88-vdW and 0.29 (25%) in RPBE. In rev-vdW-DF2, all of them were too strong. RPBE's error is mostly that of NH₃ and two alkanes, which it binds too weakly or not at all. In rev-vdW-DF2, 7 differences between them of over 0.2 eV (0.61 on average) were 25% off, and 100% had the right sign. So rev-vdW-DF2 missed our pass mark (0.2 eV and 25%, with differences under 50% off and 85% right in sign). Trends between faces are barely tested. No measured case had a halogen, a precursor or a large ligand, or was on Mo or a compound.", "A random 75 early fragments were searched again, about three times as hard and from another seed. In rev-vdW-DF2 that found a state over 0.1 eV lower (3% of a mean formation energy) in 6 of them, by at most 0.8 eV. The larger ones among them had had about 50 to 65 starts on PET-MAD, where later ones have 112."], "first_starts_that_became_something_else_on_PET-MAD": {"C2H4* + I*": 79, "CH2CH* + H* + I*": 6}, "run_times": ["a search for a fragment's poses with the learned potential PET-MAD (71 atoms): 753 s on 16 vCPUs (Intel Xeon).", "relaxations with a learned potential, and not DFT (71 atoms): 20 s on one shared H100.", "rev-vdW-DF2 relaxation of a slab, 4 runs (64 to 71 atoms): 82 to 389 s each on 16 vCPUs (AMD EPYC, Intel Xeon).", "rev-vdW-DF2 single point on a slab, with a search for lower electronic states, 2 runs (64 atoms): 138 to 294 s each on 16 vCPUs (Intel Xeon).", "r²SCAN+rVV10 single point on a slab, with a search for lower electronic states (64 atoms): 241 s on 16 vCPUs (AMD EPYC).", "optB88-vdW single point on a slab, with a search for lower electronic states (64 atoms): 277 s on 16 vCPUs (Intel Xeon).", "RPBE single point on a slab, with a search for lower electronic states (64 atoms): 124 s on 16 vCPUs (AMD EPYC)."]}